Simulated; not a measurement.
{"formula": "Er2GeCl2", "space_group": "P-3m1", "property": "band gap", "method": {"name": "HSE06, without phonons or spin–orbit coupling", "program": "our DFT code", "known_error": "In our tests on six semiconductors with 4f electrons in the core, HSE06's gap was narrower than the measured one, mostly an edge of absorption, by 0.35 eV on average and by up to 0.6."}, "notes": ["Real 4f levels can lie within the gap, and absorb light below it.", "The remaining notes are on the crystal's structure and ground state.", "Er is calculated as trivalent, with its 4f electrons held in the core, so their moment and levels are left out. Its PAW file is pslibrary's, regenerated with an added f projector that was set by agreement with VASP."], "values": {"band_gap_eV": 0.36, "gap_type": "indirect", "valence_top_at": "Γ", "conduction_bottom_at": "M", "least_direct_gap_eV": 0.94, "least_direct_gap_at": "M"}, "structure": {"cell": {"a": 4.009, "c": 9.096}, "sites": [["Er", "2d", "1/3", "2/3", 0.174], ["Ge", "1a", 0, 0, 0], ["Cl", "2d", "1/3", "2/3", 0.6567]], "relaxed_in": "r²SCAN+rVV10", "starting_structure": "a calculated one from the Alexandria database"}, "ground_state": {"method": "r²SCAN+rVV10", "program": "our DFT code", "energy_above_hull_meV_per_atom": 0, "band_gap_eV": 0.16, "magnetic_order_without_4f_moments": "none"}, "run_times": {"this_property": ["Our DFT code, HSE06 single point with band energies, 2 runs (5 atoms, 144 k-points): 47 s (bands at 2 k-points) and 2.0 min (bands at 6 k-points) on 16 vCPUs (Intel Xeon)."]}}